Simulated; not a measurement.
{"formula": "Rb2Se3", "space_group": "Cmc2_1", "property": "surface energy and band edges", "of": {"face": "(1 1 1)", "terminations": ["RbSe, with Rb at 0.51 Å beneath it as cut", "Rb, with Se at 0.72 Å beneath it as cut"]}, "method": {"name": "r²SCAN+rVV10 on a slab", "program": "dft"}, "notes": ["The cut breaks 14.9 Rb–Se (3.43 to 4.23 Å) bonds per nm², besides 7.4 Rb–Se (4.34 to 4.49 Å) contacts, for the two new faces together.", "The slab's two sides differ, so its energy and stress are their means, and any pair of numbers is in the order of the terminations.", "The slab is bare and stoichiometric. A learned potential (PET-OMat) chose its cut."], "caution": "Some of these results are doubtful; see the notes after them.", "structure": {"cell": {"a": 7.766, "b": 10.853, "c": 7.838}, "sites": [["Rb", "4a", 0, 0.0802, 0], ["Rb", "4a", 0, 0.402, 0.2209], ["Se", "4a", 0, 0.2893, 0.6699], ["Se", "8b", 0.2411, 0.3377, 0.8473]], "relaxed_in": "r²SCAN+rVV10", "starting_structure": "a measured one from the Crystallography Open Database", "slab": {"atoms": 50, "thickness_A": 24.6, "surface_cell": {"a": 6.67, "b": 10.29, "gamma": 77.9}}}, "values": {"mean_surface_energy_J_per_m2": null, "ionisation_energy_eV": null, "electron_affinity_eV": null}, "ground_state": {"method": "r²SCAN+rVV10", "program": "dft", "energy_above_hull_meV_per_atom": 0, "magnetic_order": "none"}, "notes_on_the_results": {"notes": ["As cut, the slab has an electric field inside, from a polar cut or from charge that passes between its sides, and it wasn't relaxed. Another termination of this face needn't have one. Such a field tilts a slab's levels, and makes its energy depend on its thickness. So its figures are unreliable, and none is given as a value.", "The remaining notes are on the crystal's structure and ground state.", "At its size, the gap in r²SCAN+rVV10 is typically 20 to 40% too narrow, by our tests, and can be under half the real one."], "on_the_method": {"known_error": "None applies, since it gives no value."}}, "run_times": {"this_property": ["The learned potential PET-OMat, first guess at the structure, which DFT may not use (10 atoms): 9 s on 4 vCPUs (AMD EPYC).", "The learned potential PET-OMat, screening and relaxations of candidate slabs, 5 runs (at most 128 atoms): from 44 s (1 face) to 4.5 min (13 faces) on 16 vCPUs, summing to 11 min.", "r²SCAN+rVV10 relaxation in a fixed cell, 6 runs (cell with vacuum): from 24 s (20 atoms, 12 k-points, 5 steps) to 42 s (40 atoms, 9 k-points, 5 steps) on 16 vCPUs (AMD EPYC), summing to 3.4 min.", "r²SCAN+rVV10 single point, 23 runs: from 16 s (30 atoms, 9 k-points, cell with vacuum) to 12 min (100 atoms, 30 k-points, cell with vacuum) on 16 vCPUs (AMD EPYC), summing to 47 min.", "r²SCAN+rVV10 single point, 6 runs: from 25 s (10 atoms, 5×5×5 k-mesh) to 38 s (10 atoms, 105 k-points) on 4 vCPUs (AMD EPYC), summing to 3.1 min.", "r²SCAN+rVV10 single point with band energies, 3 runs (bands at 16 k-points, cell with vacuum): from 49 s (30 atoms, 20 k-points) to 81 s (40 atoms, 16 k-points) on 16 vCPUs (AMD EPYC), summing to 3.5 min.", "r²SCAN+rVV10 single point with band energies, 2 runs (10 atoms, bands at 1 k-point): 15 s (48 k-points) and 17 s (64 k-points) on 4 vCPUs (AMD EPYC).", "HSE06 single point with band energies (10 atoms, 48 k-points, bands at 1 k-point): 21 s on 16 vCPUs (AMD EPYC).", "HSE06 single point, 3 runs (9 k-points, cell with vacuum): from 60 s (20 atoms) to 2.5 min (30 atoms) on 16 vCPUs (AMD EPYC), summing to 5.6 min.", "Together these used 19 vCPU-hours.", "These runs were for 9 cuts of its faces together."]}}